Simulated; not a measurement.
{"formula": "C10H12N2OS2", "space_group": "P-1", "property": "effective masses", "method": {"name": "r²SCAN+rVV10 without spin–orbit coupling or phonons, as the bare bands' conductivity masses, averaged over each edge's carriers at 300 K", "program": "The DFT code and BoltzTraP2 26.3.1", "known_error": "We have no test on crystals of molecules or on bands as narrow as its electrons', whose masses depend strongly on the functional, and whose real carriers often hop as small polarons."}, "notes": ["A carrier's mass is the harmonic mean over directions.", "The distance to the next band is the least at one k-point, among the states within 0.1 eV of the edge.", "A density-of-states mass gives the effective density of states at 300 K, and can lie under the conductivity mass where a band isn't parabolic.", "Values are capped at 50 mₑ. A heavier mass is only rough, and the interpolation's noise can make it far too light.", "Coordinates of k are in the reciprocal axes of the conventional cell.", "The remaining notes are on the crystal's structure and ground state.", "In a crystal of molecules, the gap in r²SCAN+rVV10 was typically 35 to 45% narrower than by G₀W₀ in our tests."], "values": {"electron_mass_mₑ": 6.5, "electron_masses_by_direction_mₑ": {"at 23° from [101]": 4.1, "at 23° from [1−10]": 6.5, "at 6° from [11−1]": 15}, "electron_density_of_states_mass_mₑ": 5.7, "effective_density_of_conduction_states_at_300_K_per_cm3": 3.4e+20, "conduction_bottom_at": "zone-boundary point k = (0, 0, 0.5)", "distance_to_the_next_conduction_band_eV": 0.0, "hole_mass_mₑ": 2.4, "hole_masses_by_direction_mₑ": {"at 26° from [1−10]": 0.96, "at 20° from [110]": 5.2, "normal to the ab plane": "over 50"}, "hole_density_of_states_mass_mₑ": 4.0, "effective_density_of_valence_states_at_300_K_per_cm3": 2e+20, "valence_top_at": "zone-boundary point k = (0.5, 0.5, 0.5)", "distance_to_the_next_valence_band_eV": 0.06}, "structure": {"cell": {"a": 4.543, "b": 11.183, "c": 11.675, "alpha": 66.56, "beta": 86.38, "gamma": 91.37}, "sites": [["C", "2i", 0.0237, 0.3038, 0.1055], ["C", "2i", 0.0728, 0.1535, 0.3179], ["C", "2i", 0.0899, 0.3445, 0.5712], ["C", "2i", 0.1271, 0.7795, 0.64], ["C", "2i", 0.1552, 0.1952, 0.1893], ["C", "2i", 0.1756, 0.627, 0.8533], ["C", "2i", 0.1751, 0.1298, 0.7844], ["C", "2i", 0.2474, 0.6673, 0.725], ["C", "2i", 0.3708, 0.1316, 0.14], ["C", "2i", 0.459, 0.5148, 0.2419], ["H", "2i", 0.0781, 0.3339, 0.0058], ["H", "2i", 0.1466, 0.6778, 0.4053], ["H", "2i", 0.137, 0.3855, 0.47], ["H", "2i", 0.1711, 0.0687, 0.384], ["H", "2i", 0.1703, 0.4122, 0.6097], ["H", "2i", 0.1917, 0.8109, 0.541], ["H", "2i", 0.2359, 0.9674, 0.9419], ["H", "2i", 0.2729, 0.5433, 0.9207], ["H", "2i", 0.3219, 0.4972, 0.1759], ["H", "2i", 0.3238, 0.5518, 0.2995], ["H", "2i", 0.3611, 0.4126, 0.8084], ["H", "2i", 0.4206, 0.1732, 0.0382], ["O", "2i", 0.4283, 0.6036, 0.6745], ["N", "2i", 0.3017, 0.0182, 0.8481], ["N", "2i", 0.4985, 0.0302, 0.2113], ["S", "2i", 0.0637, 0.8065, 0.143], ["S", "2i", 0.2872, 0.1974, 0.6247]], "relaxed_in": "r²SCAN+rVV10", "starting_structure": "a measured one from the Crystallography Open Database"}, "ground_state": {"method": "r²SCAN+rVV10", "program": "dft", "energy_above_hull_meV_per_atom": 236, "magnetic_order": "none"}, "notes_on_the_results": {"notes": ["Holes, whose edge lies at the zone-boundary point k = (0.5, 0.5, 0.5): 0.96 mₑ at 26° from [1−10], 5.23 at 20° from [110] and 550 normal to the ab plane, with a harmonic mean of 2.44. Their density-of-states mass, with all bands and valleys, is 4.04 mₑ. At the edge's own wavevector, the next band lies 0.12 eV lower. Among the states within 0.1 eV of the edge, that vertical distance falls to about 0.06 eV.", "The remaining notes are on the crystal's structure and ground state.", "Its volume ends 7% smaller than in the measured structure from which it began. The calculation leaves out thermal and zero-point expansion."]}, "run_times": {"this_property": ["r²SCAN+rVV10 single point with band energies, 5 runs (54 atoms, 20 k-points): from 16 s (bands at 61 k-points) to 47 s (bands at 320 k-points) on 16 vCPUs, summing to 2.5 min.", "BoltzTraP2, band interpolation and Boltzmann transport (54 atoms, 5 bands, 547 irreducible k-points): 8 s on 4 vCPUs (AMD EPYC).", "Together these used 41 vCPU-minutes."]}}